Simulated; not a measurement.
{"formula": "CuAsSe", "space_group": "P-3m1", "property": "optical response and colour of a metal", "method": {"name": "r²SCAN", "program": "dft", "known_error": "In our tests on 21 metals, its reflectance near 633 nm missed the measured one by 4 percentage points in the median, but by 19 to 28 in copper, TiN and AuAl₂, and in an earlier test by 38 in VN."}, "notes": ["The spectrum is that of independent particles, without local fields or spin–orbit coupling. The free electrons' damping isn't calculated, but taken as 0.1 eV. The transitions between bands are smeared by 0.1 eV, and their lifetimes, which would smooth peaks and dips, are left out.", "A reflectance is a flat surface's at normal incidence, and the colour is that of its mirror reflection in daylight. They and ε are means over polarisations. The film is free-standing and has that mean ε, and the sunlight is AM1.5G. The sphere is far smaller than the wavelength, and a value for a range is a mean over photon energy.", "r²SCAN puts the filled d bands of Cu too high, so any transitions from them begin too low, in a true metal by some tenths of an eV.", "The lowest plasmon is taken as the first energy at which ε₁ rises through zero with an ε₂ under 2, or under 5 if that zero is sharp. The strongest peak of energy loss can lie far higher. Over 8 eV ε₁ often grazes zero, so the plasmon can be many eV wide, and another zero could have counted. Its energy hasn't been tested against measurement."], "caution": "The crystal's structure or ground state is in some doubt; see the notes after the results.", "structure": {"cell": {"a": 3.918, "c": 9.691}, "sites": [["Cu", "2d", "1/3", "2/3", 0.1957], ["As", "2d", "1/3", "2/3", 0.4381], ["Se", "2c", 0, 0, 0.1278]], "relaxed_in": "r²SCAN", "starting_structure": "a calculated one from the Alexandria database"}, "values": {"unscreened_plasma_energy_of_free_electrons_eV": 3.18, "least_unscreened_plasma_energy_over_polarisations_eV": 3.08, "polarisation_of_plasmon_and_onset": "none, as they are those of the mean ε", "lowest_plasmon_eV": 17.77, "interband_onset_eV": null, "reflectance_percent": {"450 nm": 31, "550 nm": 31, "633 nm": 38, "650 nm": 39}, "permittivity_at_633_nm": {"ε1": 2.4, "ε2": 10}, "interband_ε2": {"0.5 eV": 31, "0.75 eV": 17, "1 eV": 13, "1.25 eV": 10, "1.5 eV": 9.3, "2 eV": 9.3, "3 eV": 7.7, "5 eV": 7.2}, "colour_CIELAB": {"L*": 64, "a*": 4, "b*": 2, "C*": 5}, "sunlight_absorbed_by_an_opaque_piece_percent": 58, "daylight_through_a_10_nm_film_percent": 47, "width_of_hyperbolic_range_eV": 0.0, "absorption_of_a_small_sphere_in_water_um2_per_um3": {"400 to 700 nm": 17, "700 to 1350 nm": 11}, "mean_interband_ε2_from_800_to_2500_nm": 15}, "ground_state": {"method": "r²SCAN", "program": "dft", "energy_above_hull_meV_per_atom": 65, "magnetic_order": "none"}, "notes_on_the_results": {"notes": ["The free electrons' plasma energy is 3.18 eV (3.2 across c and 3.1 along c). The mean ε₁ first rises through zero at 1.25 eV, but with an ε₂ of 11 that is too damped to count as a plasmon. The lowest zero that is sharp, or has little loss, is the plasmon at 17.77 eV.", "Up to 8 eV, the mean ε₂ of the transitions between bands has local peaks of 9.9 at 3.9 eV, 9.6 at 5.5 eV and 7.3 at 6.6 eV. It is already over 1 at 0.3 eV, the lowest energy that is looked at, so no onset is given. A clear window, in which it stays under 1 just above the plasmon, is looked for only where the plasmon lies under 5 eV.", "At 633 nm, depending on the polarisation, it reflects 35% across c and 44% along c, a contrast of 9 points.", "Between 0.5 and 5 eV, a small sphere of it in water absorbs with its most prominent peak at 3.12 eV, where its cross-section for each volume is 23 μm² per μm³ and ε is 3.4 + 6.5i for the polarisation that absorbs most. By 5 eV that cross-section has risen further, to 42. The sphere's plasmon needs ε₁ near −3.5 and a small ε₂.", "From 5.87 eV to 6.69 eV, ε₁ is negative for one polarisation and positive for another, and that is the widest of several such stretches. But to count as hyperbolic it has to be larger in size than ε₂ in both, and no such range is 0.05 eV wide. Within that stretch it comes nearest at 6.04 eV, where ε is 0.67 + 5.5i across c and −0.73 + 6.3i along c.", "The remaining notes are on the crystal's structure and ground state.", "The crystal lies 65 meV per atom above another structure of this formula, one from the Materials Project in space group Pnma.", "Another structure of this formula, a measured one (COD 1528199) in space group Pbcn, lies 61 meV per atom below the crystal."]}, "run_times": {"this_property": ["r²SCAN single point with independent-particle optics (6 atoms, 605 k-points, 89 bands, k·p interpolation between the k-points): 58 s on 4 vCPUs (AMD EPYC)."]}}